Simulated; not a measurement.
{"formula": "Rb2NaCmF6", "space_group": "I4/m", "property": "refractive index and optical absorption", "method": {"name": "r²SCAN by independent particles, moved to HSE06's gap, without excitons, local fields, phonons or spin–orbit coupling", "program": "dft", "known_error": "We have no test on magnets, and in our tests on 54 other crystals with direct gaps over 1.2 eV, it missed the refractive index measured below the gap by 3% on average."}, "notes": ["In a magnet one shift for all transitions is crude, and those within an ion's own shell, which colour many such crystals, are missing. If p, d or f levels of Cm form a band edge, spin–orbit coupling mixes them, which can brighten a weak or forbidden transition, though not one that parity forbids. r²SCAN misplaces the f levels of Cm, so the transitions from or to them are unreliable.", "Spin–orbit coupling, which is left out, narrows the band gap by an estimated 0.78 eV, and may move the onsets by as much.", "The onsets share the error of HSE06's gap. We have no test on such magnets, and in our tests on four magnetic dioxides of actinides HSE06 missed the measured gap by 0.3 eV on average.", "The remaining notes are on the crystal's structure and ground state.", "Nearly all the compounds of Cm from which the hull is built are copies of like elements' compounds, so a missing competing phase is likelier than usual.", "The gap of a halide in r²SCAN is typically 25 to 35% too narrow, by our tests.", "With spin–orbit coupling a gap in r²SCAN is usually too narrow, so it needn't be nearer the real one than the gap without.", "r²SCAN can choose the wrong magnetic order, or give one to a crystal that really has none."], "caution": "The crystal's structure or ground state is in some doubt; see the notes after the results.", "structure": {"cell": {"a": 6.299, "c": 9.123}, "sites": [["Rb", "4d", 0, 0.5, 0.25], ["Na", "2a", 0, 0, 0], ["Cm", "2b", 0, 0, 0.5], ["F", "4e", 0, 0, 0.2514], ["F", "8h", 0.2002, 0.3015, 0]], "relaxed_in": "r²SCAN", "starting_structure": "a guess, made by putting other elements into another crystal's structure, with its cell estimated from like compounds, by learned potentials and a fit to DFT's volumes"}, "values": {"refractive_index_at_long_wavelengths": 1.47, "electronic_permittivity": 2.15, "refractive_index_at_589_nm": 1.47, "refractive_index_at_589_nm_by_polarisation": {"across c": 1.47, "along c": 1.48}, "birefringence_at_long_wavelengths": 0.002, "birefringence_at_589_nm": 0.002, "abbe_number": 86, "onset_of_direct_absorption_at_1_per_μm_eV": 7.91, "onset_above_band_gap_eV": 1.82, "onset_of_direct_absorption_at_10_per_μm_eV": 7.96, "direct_absorption_at_589_nm_per_μm": 0, "efficiency_of_an_ideal_solar_cell_0.5_μm_thick_by_direct_absorption_percent": 0.0}, "ground_state": {"method": "r²SCAN", "program": "dft", "energy_above_hull_meV_per_atom": 40, "magnetic_order": "ferromagnetic", "kind_of_order_is_decided_in_this_method": false}, "notes_on_the_results": {"notes": ["Every transition is moved up by 1.68 eV, which makes the least direct gap 6.09 eV, as in HSE06. That is also its band gap.", "The transition across r²SCAN's least direct gap, at Γ, is weak: its Kane energy 2|p|²/m is 0.35 eV, as a mean over polarisations (0.35 across c and 0.37 along c). That is summed over the 3 transitions within about 0.03 eV of the lowest. The first transition at that point whose mean Kane energy is 1 eV or more lies 1.87 eV higher.", "Direct absorption that is under 1 per μm, but can still matter in a thick piece, begins at the least direct gap of 6.09 eV.", "The polarisations' onsets lie close together: their spread, from where one reaches 1 per μm to where all do, is 0.03 eV.", "Up to 13 eV, the mean ε₂, smoothed by 0.1 eV, has peaks of 0.96 at 8.1 eV, 1.5 at 8.5 eV, 0.80 at 9.6 eV and 1.8 at 11.3 eV.", "The remaining notes are on the crystal's structure and ground state.", "The magnetic order is undecided, since the lowest states are too close to rank with confidence."]}, "run_times": {"this_property": ["HSE06 single point with band energies (10 atoms, 3×3×3 k-mesh, bands at 4 k-points, spin-polarised): 64 s on 16 vCPUs (Intel Xeon).", "r²SCAN single point with independent-particle optics, 2 runs (10 atoms, 200 k-points, spin-polarised): 57 s (1 k-point for the optics, 32 empty bands) and 7.6 min (49 empty bands, k·p interpolation between the k-points) on 4 vCPUs (Intel Xeon).", "Together these used 51 vCPU-minutes."]}}